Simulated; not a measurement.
{"formula": "Li2(BF4)F", "space_group": "I4_1/amd", "property": "Seebeck coefficient against doping and temperature", "of": {"carriers": "holes"}, "method": {"name": "Boltzmann equation at a constant relaxation time, on r²SCAN's bands with spin–orbit coupling", "program": "The DFT code and BoltzTraP2 26.3.1", "known_error": "In our only tests with gaps over 1 eV in r²SCAN, on three oxides and TiCoSb, whose gaps reach 2.2 eV, it fell short of all 14 measured coefficients, typically by a third."}, "notes": ["BoltzTraP2 interpolated the bands from 52 k-points that symmetry leaves distinct, and misses further points near the edges by about 1 meV.", "Each mass is that of one parabolic band with as many holes and the same conductivity or Seebeck coefficient.", "The values without an axis are for grains of all orientations side by side.", "While one sign of carrier conducts, the coefficient depends on how the relaxation time changes with energy, and not on its length. The second set of values has scattering in proportion to the density of states, which in doped crystals missed measurements by more, nearly always falling short, and sometimes had the wrong sign.", "Doping only moves the Fermi level in the static crystal's bands, which is crude at 10²¹ per cm³. Phonon drag and polarons are left out, and whether the crystal can be so doped or so heated isn't calculated.", "The remaining notes are on the crystal's structure and ground state.", "The gap of a halide in r²SCAN is typically 25 to 35% too narrow, by our tests."], "caution": "Some of these results are doubtful; see the notes after them.", "structure": {"origin_choice": 2, "cell": {"a": 5.171, "c": 11.841}, "sites": [["Li", "8c", 0, 0, 0], ["B", "4b", 0, 0.25, 0.375], ["F", "4a", 0, 0.75, 0.125], ["F", "16h", 0, 0.0275, 0.3079]], "relaxed_in": "r²SCAN", "starting_structure": "a calculated one from the Materials Project"}, "values": {"net_doping_per_cm3": [1e+18, 1e+19, 1e+20, 1e+21], "seebeck_coefficient_microvolt_per_K": {"300 K": [877, 678, 480, 281], "600 K": [918, 720, 521, 322], "900 K": [943, 744, 546, 347]}, "seebeck_coefficient_with_scattering_by_density_of_states_microvolt_per_K": {"300 K": [879, 681, 483, 287], "600 K": [948, 750, 551, 353], "900 K": [996, 798, 599, 401]}, "seebeck_coefficient_by_axis_microvolt_per_K": {"a": {"300 K": [889, 690, 492, 293], "600 K": [925, 727, 528, 329], "900 K": [941, 742, 544, 344]}, "c": {"300 K": [853, 655, 456, 256], "600 K": [900, 702, 503, 304], "900 K": [949, 751, 552, 355]}}, "conductivity_over_relaxation_time_1e18_per_ohm_m_s": {"300 K": [0.00072, 0.0072, 0.072, 0.69], "600 K": [0.00048, 0.0048, 0.048, 0.47], "900 K": [0.00038, 0.0038, 0.038, 0.37]}, "conductivity_over_relaxation_time_by_axis_1e18_per_ohm_m_s": {"a": {"300 K": [0.00071, 0.0071, 0.071, 0.69], "600 K": [0.00052, 0.0052, 0.052, 0.51], "900 K": [0.00041, 0.0041, 0.041, 0.4]}, "c": {"300 K": [0.00074, 0.0074, 0.073, 0.7], "600 K": [0.00041, 0.0041, 0.041, 0.39], "900 K": [0.00031, 0.0031, 0.031, 0.3]}}, "fermi_level_below_the_valence_band_top_eV": {"300 K": [-0.22, -0.16, -0.1, -0.04], "600 K": [-0.48, -0.36, -0.24, -0.12], "900 K": [-0.75, -0.57, -0.39, -0.21]}, "conductivity_mass_in_electron_masses": {"300 K": [39, 39, 39, 41], "600 K": [59, 59, 59, 60], "900 K": [75, 75, 75, 76]}, "seebeck_mass_in_electron_masses": {"300 K": [19, 19, 19, 19], "600 K": [13, 13, 13, 13], "900 K": [11, 11, 11, 11]}, "highest_power_factor_over_relaxation_time_1e10_W_per_m_K2_s": {"300 K": 5.5, "600 K": 4.9, "900 K": 4.5}, "doping_at_that_power_factor_per_cm3": {"300 K": 1e+21, "600 K": 1e+21, "900 K": 1e+21}, "seebeck_coefficient_at_that_power_factor_microvolt_per_K": {"300 K": 281, "600 K": 322, "900 K": 347}, "gap_of_these_bands_eV": 8.63}, "ground_state": {"method": "r²SCAN", "program": "dft", "energy_above_hull_meV_per_atom": 29, "magnetic_order": "none"}, "notes_on_the_results": {"notes": ["The holes are so heavy that they may hop rather than move in bands, which the calculation assumes.", "The bands have a gap of 8.63 eV, against a gap of 8.64 eV without spin–orbit coupling.", "Within 0.3 eV of their top, the valence bands have maxima at the zone-boundary point k = (0, 0, 1) (one valley, shared by 2 bands), at the zone-boundary point k = (0.5, 0.5, 0.5) (2 valleys, 0.10 eV lower), at the zone-boundary point k = (0.5, 0.5, 0.5) (2 valleys, 0.13 eV lower) and at Γ (one valley, 0.21 eV lower). Here k is in the reciprocal axes of the conventional cell. Valleys with a barrier of under 15 meV between them count as one.", "The highest power factor is sought among the dopings of 10¹⁷ to 10²¹ per cm³ that give the coefficient the carriers' own sign, and leave the Fermi level within 0.5 eV of the gap. At 300, 600 and 900 K it is still rising at one of those limits."]}, "run_times": {"this_property": ["r²SCAN+SOC single point with band energies, 3 runs (16 atoms, 75 k-points): from 6 s (bands at 3 k-points) to 10 s (bands at 59 k-points) on 16 vCPUs, summing to 23 s.", "BoltzTraP2, band interpolation and Boltzmann transport (16 atoms, 7 bands, 52 irreducible k-points): 4 s on 4 vCPUs (Intel Xeon).", "BoltzTraP2, band interpolation and search for valleys (16 atoms, 7 bands, 52 irreducible k-points): 3 s on 4 vCPUs (Intel Xeon).", "Together these used 6.6 vCPU-minutes."]}}